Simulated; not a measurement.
{"formula": "Li2Te2O5", "space_group": "Pccn", "property": "effective masses", "method": {"name": "r²SCAN without spin–orbit coupling or phonons, as the bare bands' conductivity masses, averaged over each edge's carriers at 300 K", "program": "The DFT code and BoltzTraP2 26.3.1", "known_error": "We have no test on bands as narrow as its holes', whose masses depend strongly on the functional, and whose real carriers often hop as small polarons, while in our tests the electrons' masses of 12 semiconductors were 8% off HSE06's."}, "notes": ["A carrier's mass is the harmonic mean over directions.", "The distance to the next band is the least at one k-point, among the states within 0.1 eV of the edge.", "Coordinates of k are in the reciprocal axes of the conventional cell.", "The remaining notes are on the crystal's structure and ground state.", "The gap in r²SCAN is typically 20 to 30% too narrow, by our tests."], "caution": "Some of these results are doubtful; see the notes after them.", "values": {"electron_mass_mₑ": 2.6, "electron_masses_by_direction_mₑ": {"along b": 1.7, "along c": 2.0, "along a": 12}, "electron_density_of_states_mass_mₑ": 4.1, "effective_density_of_conduction_states_at_300_K_per_cm3": 2.1e+20, "conduction_bottom_at": "near k = (0.22, 0, 0)", "distance_to_the_next_conduction_band_eV": 0.0, "hole_mass_mₑ": 4.6, "hole_masses_by_direction_mₑ": {"along c": 3.2, "along a": 3.4, "along b": 23}, "hole_density_of_states_mass_mₑ": 4.7, "effective_density_of_valence_states_at_300_K_per_cm3": 2.6e+20, "valence_top_at": "zone-boundary point k = (0.5, 0.5, 0)", "distance_to_the_next_valence_band_eV": 0.0}, "structure": {"cell": {"a": 8.33, "b": 24.13, "c": 5.164}, "sites": [["Li", "8e", 0.1531, 0.0814, 0.1385], ["Li", "8e", 0.1615, 0.1682, 0.8231], ["Te", "8e", 0.0596, 0.6945, 0.1688], ["Te", "8e", 0.069, 0.5563, 0.8569], ["O", "8e", 0.006, 0.5341, 0.1946], ["O", "8e", 0.0321, 0.2217, 0.6369], ["O", "8e", 0.1204, 0.1607, 0.1929], ["O", "8e", 0.1269, 0.0824, 0.7637], ["O", "8e", 0.1436, 0.6284, 0.9932]], "relaxed_in": "r²SCAN", "starting_structure": "a measured one from the Crystallography Open Database"}, "ground_state": {"method": "r²SCAN", "program": "dft", "energy_above_hull_meV_per_atom": 0, "magnetic_order": "none"}, "notes_on_the_results": {"notes": ["Two bands meet at the valence top, to within 5 meV.", "HSE06 puts the conduction bottom at Γ, so the electrons' masses may differ from these.", "HSE06 puts the valence top at zone-boundary point k = (0.5, 0, 0), so the holes' masses may differ from these."]}, "run_times": {"this_property": ["r²SCAN single point with band energies, 7 runs (72 atoms, 15 k-points): from 18 s (bands at 2 k-points) to 12 min (bands at 320 k-points) on 16 vCPUs, summing to 27 min.", "BoltzTraP2, band interpolation and Boltzmann transport (72 atoms, 10 bands, 443 irreducible k-points): 5 s on 4 vCPUs (AMD EPYC).", "Together these used 7.2 vCPU-hours."]}}